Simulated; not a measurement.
{"material": "amorphous SiO₂/largely crystalline HfO₂ with an oxide layer of 75% Pa and 25% B", "family": "dipole layers between amorphous silica and largely crystalline hafnia", "design": {"dopant": "B", "codopant": "Pa", "share": 75}, "added_cations_1e14_per_cm2": {"B": 1.81, "Pa": 5.44}, "method": "Learned potentials made this structure. NEP89 quenched the two films, and PET-MAD relaxed them, and then, with every mass set to 25 u, melted the middle of the stack at 5000 K, held it at 3200 K for 4.5 ps, cooled it to 1400 K in 9 ps and then to 100 K, and relaxed it. r²SCAN at 500 eV (PAW, Γ point, dipole correction) then relaxed it for up to 12 steps, towards 0.12 eV/Å. Atoms tagged 0 stayed where the potentials put them, and those tagged 2 moved as one body. The undoped stacks' and crystalline oxides' values were calculated beforehand in the DFT code, with the same PAW files. A threshold shift is the vacuum step of a blank, which is the same stack with a layer of HfO₂, less this stack's.", "check_against_measurements": "This method missed its check: for six elements, differences between mean shifts were 0.32 V off, where 0.25 was allowed and predicting no change gives 0.44. That supports a large change's direction, and not its size. The other quantities are unchecked. No measured shift was compared for B. No measured shift was compared for Pa.", "limits": "There is no silicon channel, gate metal or fixed charge, and the layer was put at the interface by hand. The potentials have no explicit long-range electrostatics. PET-MAD's energies favour large dipoles more than r²SCAN's do, so it probably exaggerates differences between layers. The slab's free faces can set its gap. The melt's height is fixed by an assumed volume for each oxide, which the added thickness mostly repeats.", "note": "This is one small glass. Its step scatters from glass to glass by 0.6 to 1.2 V, depending on the layer, so only the mean of many is a prediction. A state's shares are as the DFT code divides it among the atoms, and another division would give other shares.", "zero_of_the_shifts": "The blank only adds HfO₂ to HfO₂, which should shift nothing, yet its vacuum step lies 0.26 ± 0.05 V from that of the stack with no layer, for an unknown cause. So the zero of these shifts is unsure by about that much, and those from the blank were mostly more negative than the measured ones. This layer's mean shift is negative from the blank and positive from the stack with no layer, so the calculation doesn't show which way it moves a threshold.", "threshold_shift_of_all_cells_V": {"mean": -0.244, "standard_error": 0.064, "cells": 126, "mean_from_the_stack_with_no_layer": 0.022}, "r2SCAN": {"vacuum_step_hafnia_less_silica_eV": -1.366, "slab_gap_eV": 3.243, "highest_filled_state_shares": {"O": 0.92, "Si": 0.0, "Hf": 0.04, "Pa": 0.03, "B": 0.0}, "lowest_empty_state_shares": {"O": 0.09, "Si": 0.0, "Hf": 0.0, "Pa": 0.9, "B": 0.0}, "threshold_shift_V": -0.459, "largest_force_left_eV_per_angstrom": 0.115, "dopants": {"B": {"effective_coordination_number": 2.97, "oxygen_bond_angstrom": 1.369, "share_of_its_oxygens_on_Si": 0.5, "share_of_its_oxygens_on_Hf": 0.17}, "Pa": {"effective_coordination_number": 5.25, "oxygen_bond_angstrom": 2.157, "share_of_its_oxygens_on_Si": 0.32, "share_of_its_oxygens_on_Hf": 0.44}}, "Si_O_Si_bridges": 41, "oxygens_on_one_Si": 14, "O_O_bonds": 0}, "structure_from_the_learned_potentials": {"cell_angstrom": [10.5, 10.5, 29.0], "elements": "O Si O O O O O O Si Si O O O Si O O O Si O O Si O O O Si Si O Si Si Si Si O O O O O O Si Si O Si O Si O O O O O Si Si O O O Si O O O Si O O Si O Si O O Si Si O O O O O Hf O O O Hf O O O O O O O O O Hf O Hf O O O O O O O Hf O O O O O Hf O Hf O O O Hf O Hf Hf Hf O O O Hf O Hf Hf O O O Hf Hf O Hf O Hf O O Hf O O O Hf O Hf Hf Hf O Hf O O O O O Pa O O Pa O O O B O B O O O Pa Pa O O Pa O Pa O O O", "tags": "11000011000111110101000110110001100010001001010111000100100101010110100021211122221122221212212211122111121222221212111121122122212211111212211111111111111111111111111111", "positions_angstrom": [[9.168, 9.635, 16.424], [0.737, 1.376, 9.178], [7.84, 9.416, 5.535], [8.157, 5.403, 7.325], [1.144, 0.239, 5.782], [3.814, 4.537, 5.523], [6.605, 8.839, 10.122], [6.821, 0.914, 9.568], [5.002, 1.686, 6.058], [2.759, 5.348, 6.485], [5.724, 2.92, 5.312], [1.915, 3.83, 18.858], [4.403, 10.344, 9.61], [3.756, 1.148, 10.371], [4.692, 4.849, 12.535], [5.782, 7.087, 11.906], [7.448, 3.324, 8.833], [0.062, 0.008, 16.586], [1.737, 1.59, 7.904], [6.716, 3.588, 13.762], [8.158, 5.497, 5.697], [0.932, 2.723, 5.584], [3.029, 6.828, 5.904], [9.352, 4.717, 9.773], [9.823, 8.211, 11.677], [9.995, 9.21, 8.588], [9.882, 8.793, 10.146], [1.797, 6.444, 12.31], [6.322, 9.556, 6.101], [4.019, 7.942, 6.519], [8.679, 4.283, 8.375], [5.08, 5.589, 9.931], [10.469, 1.144, 12.542], [1.177, 5.092, 6.384], [6.14, 9.698, 7.719], [0.122, 8.522, 5.539], [8.185, 2.43, 16.223], [4.744, 5.787, 8.381], [5.435, 4.437, 5.766], [9.903, 0.354, 8.637], [4.643, 6.06, 11.455], [5.652, 0.36, 5.441], [0.051, 3.935, 6.162], [5.435, 0.764, 14.987], [9.838, 3.474, 7.557], [4.747, 2.441, 9.923], [8.956, 8.503, 7.575], [2.072, 1.153, 10.222], [9.901, 0.144, 13.655], [6.146, 2.283, 9.0], [4.578, 7.365, 7.956], [5.369, 8.294, 5.688], [9.338, 4.465, 5.208], [6.726, 8.363, 11.672], [8.583, 6.984, 5.297], [2.973, 9.179, 6.429], [2.387, 9.788, 14.145], [1.333, 9.26, 6.386], [5.412, 1.902, 7.603], [1.732, 4.814, 12.287], [9.041, 8.372, 5.953], [6.131, 9.53, 12.624], [1.845, 1.586, 6.284], [8.252, 7.884, 11.928], [5.596, 4.886, 7.328], [5.363, 4.473, 13.978], [5.979, 10.044, 9.273], [3.397, 1.702, 5.875], [2.678, 2.286, 14.043], [3.217, 5.222, 8.068], [0.969, 8.95, 7.942], [6.674, 5.241, 5.068], [6.606, 7.646, 23.506], [9.452, 9.483, 20.298], [0.062, 5.908, 23.88], [6.706, 5.876, 20.096], [3.074, 9.627, 18.426], [9.744, 2.341, 20.132], [2.504, 9.404, 23.927], [5.309, 9.395, 23.876], [2.823, 4.148, 22.103], [0.103, 4.16, 21.916], [4.154, 9.524, 20.267], [7.153, 0.732, 17.976], [2.505, 5.898, 23.921], [8.078, 0.65, 22.115], [6.604, 0.647, 23.503], [7.75, 9.4, 23.932], [0.256, 4.333, 19.794], [0.109, 0.651, 21.919], [2.971, 2.41, 16.387], [0.054, 2.411, 23.87], [2.828, 0.649, 22.112], [2.074, 0.98, 19.108], [5.359, 7.641, 21.918], [8.081, 7.654, 22.122], [2.216, 8.144, 15.361], [4.254, 7.97, 14.346], [3.061, 6.442, 16.532], [5.352, 4.146, 21.91], [2.498, 2.403, 23.922], [1.336, 9.111, 19.486], [5.8, 0.505, 19.781], [6.904, 2.279, 20.013], [3.303, 2.408, 18.33], [0.111, 7.665, 21.927], [1.264, 6.198, 19.411], [8.075, 4.155, 22.11], [3.943, 5.898, 22.393], [7.746, 2.4, 23.921], [9.193, 5.904, 22.406], [1.355, 4.152, 23.499], [3.023, 5.737, 18.508], [5.358, 0.642, 21.915], [9.377, 5.9, 20.288], [5.308, 5.891, 23.872], [5.543, 7.622, 19.816], [0.039, 3.577, 14.519], [10.396, 7.735, 19.735], [8.046, 5.775, 18.526], [5.304, 2.399, 23.868], [5.895, 5.74, 14.86], [9.242, 7.416, 18.128], [1.361, 7.654, 23.51], [1.355, 0.652, 23.504], [4.135, 5.755, 20.269], [3.944, 9.399, 22.398], [7.75, 5.897, 23.93], [9.188, 2.404, 22.396], [9.506, 4.19, 18.307], [0.06, 9.412, 23.89], [3.939, 2.4, 22.392], [6.999, 4.012, 18.262], [0.047, 2.615, 10.0], [6.658, 9.23, 19.802], [8.269, 2.445, 18.417], [3.853, 9.082, 16.543], [6.601, 4.148, 23.498], [0.278, 0.469, 19.793], [9.197, 9.404, 22.41], [2.829, 7.651, 22.114], [5.647, 4.066, 19.825], [4.379, 4.218, 18.2], [8.269, 5.585, 16.432], [8.938, 6.053, 14.043], [8.325, 0.34, 13.989], [10.145, 9.141, 13.02], [8.551, 4.136, 14.709], [4.314, 3.73, 14.946], [3.171, 6.758, 11.436], [8.912, 7.508, 15.687], [0.367, 7.4, 15.845], [1.902, 7.014, 13.778], [9.69, 3.718, 11.908], [9.823, 3.69, 10.574], [3.906, 0.966, 11.961], [3.324, 2.805, 15.145], [3.869, 7.655, 18.62], [10.129, 0.974, 17.862], [4.482, 0.657, 18.227], [1.085, 2.904, 12.78], [5.13, 7.297, 16.158], [0.164, 0.574, 15.055], [6.89, 8.601, 15.596], [7.252, 0.384, 15.843], [6.383, 7.012, 17.903], [4.277, 10.072, 13.573], [0.433, 7.042, 11.638], [1.408, 9.66, 16.887], [4.288, 2.458, 20.231]]}, "structure_after_r2SCAN": {"cell_angstrom": [10.5, 10.5, 29.0], "elements": "O Si O O O O O O Si Si O O O Si O O O Si O O Si O O O Si Si O Si Si Si Si O O O O O O Si Si O Si O Si O O O O O Si Si O O O Si O O O Si O O Si O Si O O Si Si O O O O O Hf O O O Hf O O O O O O O O O Hf O Hf O O O O O O O Hf O O O O O Hf O Hf O O O Hf O Hf Hf Hf O O O Hf O Hf Hf O O O Hf Hf O Hf O Hf O O Hf O O O Hf O Hf Hf Hf O Hf O O O O O Pa O O Pa O O O B O B O O O Pa Pa O O Pa O Pa O O O", "tags": "11000011000111110101000110110001100010001001010111000100100101010110100021211122221122221212212211122111121222221212111121122122212211111212211111111111111111111111111111", "positions_angstrom": [[9.454, 9.349, 15.961], [0.748, 1.352, 9.164], [7.84, 9.416, 5.535], [8.157, 5.403, 7.325], [1.144, 0.239, 5.782], [3.814, 4.537, 5.523], [6.665, 8.792, 10.075], [6.84, 0.891, 9.558], [5.002, 1.686, 6.058], [2.759, 5.348, 6.485], [5.724, 2.92, 5.312], [2.306, 3.468, 18.505], [4.424, 10.278, 9.552], [3.813, 1.051, 10.373], [4.811, 4.686, 12.408], [5.896, 6.94, 11.784], [7.448, 3.324, 8.833], [0.37, -0.335, 16.223], [1.737, 1.59, 7.904], [6.916, 3.316, 13.393], [8.158, 5.497, 5.697], [0.932, 2.723, 5.584], [3.029, 6.828, 5.904], [9.336, 4.668, 9.806], [9.911, 8.001, 11.562], [9.995, 9.21, 8.588], [9.95, 8.747, 10.119], [1.873, 6.11, 11.983], [6.322, 9.556, 6.101], [4.019, 7.942, 6.519], [8.679, 4.283, 8.375], [5.208, 5.459, 9.86], [10.773, 0.815, 12.217], [1.177, 5.092, 6.384], [6.14, 9.698, 7.719], [0.122, 8.522, 5.539], [8.443, 2.12, 15.87], [4.744, 5.787, 8.381], [5.435, 4.437, 5.766], [9.903, 0.354, 8.637], [4.752, 5.918, 11.364], [5.652, 0.36, 5.441], [0.051, 3.935, 6.162], [5.61, 0.593, 14.787], [9.838, 3.474, 7.557], [4.771, 2.371, 9.966], [8.956, 8.503, 7.575], [2.121, 1.186, 10.215], [10.168, -0.08, 13.401], [6.156, 2.263, 9.003], [4.578, 7.365, 7.956], [5.369, 8.294, 5.688], [9.338, 4.465, 5.208], [6.82, 8.229, 11.59], [8.583, 6.984, 5.297], [2.973, 9.179, 6.429], [2.502, 9.245, 13.745], [1.333, 9.26, 6.386], [5.412, 1.902, 7.603], [1.748, 4.512, 11.652], [9.041, 8.372, 5.953], [6.25, 9.349, 12.599], [1.845, 1.586, 6.284], [8.336, 7.698, 11.79], [5.596, 4.886, 7.328], [5.618, 4.226, 13.748], [6.015, 10.013, 9.268], [3.397, 1.702, 5.875], [2.88, 2.299, 13.743], [3.217, 5.222, 8.068], [0.969, 8.95, 7.942], [6.674, 5.241, 5.068], [7.006, 7.264, 23.114], [9.842, 9.1, 19.906], [0.462, 5.526, 23.488], [7.081, 5.515, 19.708], [3.428, 9.276, 18.03], [10.13, 1.965, 19.761], [2.904, 9.022, 23.535], [5.709, 9.014, 23.484], [3.223, 3.767, 21.711], [0.503, 3.778, 21.524], [4.539, 9.119, 19.856], [7.525, 0.385, 17.621], [2.905, 5.516, 23.529], [8.479, 0.268, 21.724], [7.005, 0.265, 23.111], [8.151, 9.018, 23.541], [0.632, 3.949, 19.417], [0.51, 0.269, 21.528], [3.264, 2.032, 16.048], [0.455, 2.029, 23.478], [3.229, 0.267, 21.72], [2.438, 0.594, 18.714], [5.76, 7.259, 21.526], [8.481, 7.272, 21.73], [2.393, 7.622, 15.008], [4.459, 7.572, 14.063], [3.315, 6.103, 16.205], [5.752, 3.764, 21.518], [2.899, 2.021, 23.53], [1.726, 8.721, 19.11], [6.181, 0.143, 19.392], [7.286, 1.917, 19.646], [3.672, 2.032, 17.976], [0.511, 7.283, 21.535], [1.635, 5.82, 19.026], [8.475, 3.773, 21.718], [4.343, 5.516, 22.001], [8.146, 2.018, 23.53], [9.593, 5.522, 22.014], [1.755, 3.77, 23.108], [3.385, 5.354, 18.15], [5.758, 0.26, 21.523], [9.761, 5.518, 19.899], [5.708, 5.51, 23.48], [5.952, 7.267, 19.416], [0.264, 3.24, 14.176], [10.781, 7.359, 19.356], [8.428, 5.376, 18.167], [5.704, 2.017, 23.477], [6.265, 5.46, 14.606], [9.577, 7.061, 17.768], [1.761, 7.272, 23.118], [1.756, 0.271, 23.112], [4.51, 5.435, 19.872], [4.344, 9.017, 22.006], [8.151, 5.515, 23.539], [9.589, 2.022, 22.004], [9.887, 3.806, 17.939], [0.461, 9.03, 23.499], [4.339, 2.018, 22.0], [7.366, 3.65, 17.904], [0.082, 2.594, 9.987], [7.053, 8.875, 19.423], [8.646, 2.086, 18.044], [4.101, 8.849, 16.079], [7.001, 3.766, 23.106], [0.646, 0.089, 19.419], [9.597, 9.022, 22.018], [3.23, 7.27, 21.723], [6.024, 3.693, 19.444], [4.747, 3.842, 17.83], [8.675, 5.158, 16.07], [9.152, 5.858, 13.752], [8.617, 0.287, 13.671], [10.28, 8.86, 12.921], [8.794, 3.883, 14.258], [4.63, 3.488, 14.783], [3.268, 6.568, 11.235], [9.072, 7.181, 15.456], [0.532, 7.108, 15.52], [2.037, 6.358, 13.539], [9.63, 3.5, 11.904], [9.783, 3.615, 10.575], [3.944, 0.696, 11.931], [3.589, 2.608, 14.873], [4.353, 7.302, 18.111], [10.445, 0.612, 17.508], [4.853, 0.291, 17.841], [1.287, 2.635, 12.434], [5.404, 7.038, 15.843], [0.514, 0.342, 14.745], [7.088, 8.431, 15.297], [7.523, 0.166, 15.495], [6.832, 6.669, 17.456], [4.395, 9.849, 13.593], [0.524, 6.842, 11.426], [1.676, 9.277, 16.538], [4.674, 2.073, 19.847]]}, "run_times": ["melt and quench of 2 cells with the learned potential PET-MAD, 64 runs (170 atoms): 2,174 to 5,826 s each on 4 vCPUs (AMD EPYC, Intel Xeon).", "r²SCAN relaxation, 128 runs (170 atoms): 224 to 2,794 s each on 16 vCPUs (AMD EPYC, Intel Xeon).", "HSE06 single point, 4 runs (170 atoms): 547 to 1,471 s each on 16 vCPUs (AMD EPYC, Intel Xeon)."]}